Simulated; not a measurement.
{"material": "amorphous P₀.₉Ca₀.₁O₂.₃₅ on GaN", "family": "amorphous insulators on GaN and silicon carbide", "design": {"channel": "GaN", "host": "P", "guest": "Ca", "share": 0.1, "nitrogen": 0}, "what": "one periodic stack of amorphous P₀.₉Ca₀.₁O₂.₃₅ and GaN(0001), with two interfaces", "formula": "Ca3Ga120H18N120O87P30", "method": "Quenched from the melt with the learned potential PET-MAD, and partly relaxed in r²SCAN with the channel's inner planes held. The barriers use this stack's line-up, HSE06 edges for the channel, and dielectric-dependent PBE0 edges for the vibrating glass. The channel is two mirrored halves, whose backs are capped with hydrogen and face each other across a gap.", "check_against_measurements": {"summary": "Barriers for holes were compared with 18 photoemission values from three groups, mostly of simple oxides on GaN. A change of insulator within one group's values was 0.63 eV off, against 1.03 eV for predicting no change, but among the metal oxides alone it was hardly better than predicting no change. Barriers for electrons failed the same check (1.6 eV off, no better than no change), and oxynitrides, the interface's own dipole and the other properties are unchecked.", "properties": {"barrier for holes": {"bar": "missed, with an error in a change of 0.63 eV, where 0.5 was allowed and predicting no change gives 1.03", "least_change_taken_as_resolved": "0.65 eV"}}, "failed": {"barrier for electrons": "an error in a change of 1.63 eV, against a bar of 0.50 and 1.60 for predicting no change"}}, "known_limit": "Against 12 measured cases on GaN and SiC, ten of this method's conduction edges were within about 0.8 eV, as often high as low. MgO's was about 3 eV too low, and that of an oxide of Al and Ti 1.5 eV too high. So a change in the barrier for electrons between insulators was no better than predicting none.", "caveats": ["By our own rule, a cell is partly crystallised if its cations' strongest Bragg peak is over half a perfect crystal's. Glassy ones have 0.15 to 0.4 of it, and some lie between.", "The hybrid's gaps of these glasses can miss those of real films by about 2 eV either way. Silica's is 9.9 eV against a measured 8.9 (Afanas'ev and Stesmans, 2000), and MgO's barriers on GaN are 2.3 eV for holes and 0.1 for electrons, against a measured 1.2 and 2.8 (Supardan and colleagues, 2019)."], "quench_ps": 13.8, "partly_crystallised": false, "strongest_bragg_peak_of_the_cations": 0.205, "barriers_ev": {"electrons": 4.191, "holes": 1.611}, "r2scan_gap_at_one_k_point_ev": 0.693, "largest_force_left_ev_angstrom": 0.615, "structure_from_learned_potential": {"lattice_angstrom": [[9.567, 5.524, 0.0], [-9.567, 5.524, 0.0], [0.0, 0.0, 49.037]], "sites_fractional": [["Ga", 0.9995, 0.5025, 0.5717], ["Ga", 0.1624, 0.8303, 0.5703], ["Ga", 0.0014, 0.003, 0.5713], ["Ga", 0.1658, 0.3298, 0.572], ["Ga", 0.3292, 0.6669, 0.5692], ["Ga", 0.3367, 0.167, 0.5706], ["Ga", 0.5003, 0.5004, 0.5724], ["Ga", 0.6647, 0.8331, 0.5743], ["Ga", 0.5028, 0.0012, 0.5725], ["Ga", 0.6665, 0.3343, 0.5707], ["Ga", 0.8357, 0.6668, 0.5717], ["Ga", 0.8334, 0.1692, 0.5694], ["N", 0.1639, 0.6661, 0.5573], ["N", 0.3339, 0.9971, 0.5599], ["N", 0.1704, 0.1672, 0.5584], ["N", 0.3317, 0.4979, 0.5595], ["N", 0.5003, 0.8341, 0.5593], ["N", 0.5004, 0.3344, 0.5576], ["N", 0.6687, 0.6685, 0.5605], ["N", 0.834, 0.0007, 0.5586], ["N", 0.6641, 0.1673, 0.558], ["N", 0.8319, 0.4989, 0.5583], ["N", 0.9986, 0.8362, 0.5583], ["N", 0.0022, 0.3365, 0.5594], ["Ga", 0.1659, 0.6664, 0.5183], ["Ga", 0.3339, 0.9995, 0.5193], ["Ga", 0.1672, 0.1667, 0.5189], ["Ga", 0.3334, 0.4989, 0.5193], ["Ga", 0.5011, 0.8341, 0.5193], ["Ga", 0.5003, 0.3337, 0.5186], ["Ga", 0.6671, 0.6672, 0.5199], ["Ga", 0.8333, 0.9993, 0.5191], ["Ga", 0.6657, 0.1668, 0.5187], ["Ga", 0.833, 0.4998, 0.5189], ["Ga", 0.9994, 0.8338, 0.5189], ["Ga", 0.0008, 0.3344, 0.5192], ["N", 0.0, 0.5, 0.5062], ["N", 0.1667, 0.8333, 0.5062], ["N", 0.0, 0.0, 0.5062], ["N", 0.1667, 0.3333, 0.5062], ["N", 0.3333, 0.6667, 0.5062], ["N", 0.3333, 0.1667, 0.5062], ["N", 0.5, 0.5, 0.5062], ["N", 0.6667, 0.8333, 0.5062], ["N", 0.5, 0.0, 0.5062], ["N", 0.6667, 0.3333, 0.5062], ["N", 0.8333, 0.6667, 0.5062], ["N", 0.8333, 0.1667, 0.5062], ["Ga", 0.0, 0.5, 0.4662], ["Ga", 0.1667, 0.8333, 0.4662], ["Ga", 0.0, 0.0, 0.4662], ["Ga", 0.1667, 0.3333, 0.4662], ["Ga", 0.3333, 0.6667, 0.4662], ["Ga", 0.3333, 0.1667, 0.4662], ["Ga", 0.5, 0.5, 0.4662], ["Ga", 0.6667, 0.8333, 0.4662], ["Ga", 0.5, 0.0, 0.4662], ["Ga", 0.6667, 0.3333, 0.4662], ["Ga", 0.8333, 0.6667, 0.4662], ["Ga", 0.8333, 0.1667, 0.4662], ["N", 0.1667, 0.6667, 0.4532], ["N", 0.3333, 1.0, 0.4532], ["N", 0.1667, 0.1667, 0.4532], ["N", 0.3333, 0.5, 0.4532], ["N", 0.5, 0.8333, 0.4532], ["N", 0.5, 0.3333, 0.4532], ["N", 0.6667, 0.6667, 0.4532], ["N", 0.8333, 1.0, 0.4532], ["N", 0.6667, 0.1667, 0.4532], ["N", 0.8333, 0.5, 0.4532], ["N", 0.0, 0.8333, 0.4532], ["N", 1.0, 0.3333, 0.4532], ["Ga", 0.1667, 0.6667, 0.4133], ["Ga", 0.3333, 1.0, 0.4133], ["Ga", 0.1667, 0.1667, 0.4133], ["Ga", 0.3333, 0.5, 0.4133], ["Ga", 0.5, 0.8333, 0.4133], ["Ga", 0.5, 0.3333, 0.4133], ["Ga", 0.6667, 0.6667, 0.4133], ["Ga", 0.8333, 1.0, 0.4133], ["Ga", 0.6667, 0.1667, 0.4133], ["Ga", 0.8333, 0.5, 0.4133], ["Ga", 0.0, 0.8333, 0.4133], ["Ga", 1.0, 0.3333, 0.4133], ["N", 0.0, 0.5, 0.4002], ["N", 0.1667, 0.8333, 0.4002], ["N", 0.0, 0.0, 0.4002], ["N", 0.1667, 0.3333, 0.4002], ["N", 0.3333, 0.6667, 0.4002], ["N", 0.3333, 0.1667, 0.4002], ["N", 0.5, 0.5, 0.4002], ["N", 0.6667, 0.8333, 0.4002], ["N", 0.5, 0.0, 0.4002], ["N", 0.6667, 0.3333, 0.4002], ["N", 0.8333, 0.6667, 0.4002], ["N", 0.8333, 0.1667, 0.4002], ["Ga", 0.0, 0.5, 0.3603], ["Ga", 0.1667, 0.8333, 0.3603], ["Ga", 0.0, 0.0, 0.3603], ["Ga", 0.1667, 0.3333, 0.3603], ["Ga", 0.3333, 0.6667, 0.3603], ["Ga", 0.3333, 0.1667, 0.3603], ["Ga", 0.5, 0.5, 0.3603], ["Ga", 0.6667, 0.8333, 0.3603], ["Ga", 0.5, 0.0, 0.3603], ["Ga", 0.6667, 0.3333, 0.3603], ["Ga", 0.8333, 0.6667, 0.3603], ["Ga", 0.8333, 0.1667, 0.3603], ["N", 0.1667, 0.6667, 0.3473], ["N", 0.3333, 1.0, 0.3473], ["N", 0.1667, 0.1667, 0.3473], ["N", 0.3333, 0.5, 0.3473], ["N", 0.5, 0.8333, 0.3473], ["N", 0.5, 0.3333, 0.3473], ["N", 0.6667, 0.6667, 0.3473], ["N", 0.8333, 1.0, 0.3473], ["N", 0.6667, 0.1667, 0.3473], ["N", 0.8333, 0.5, 0.3473], ["N", 0.0, 0.8333, 0.3473], ["N", 1.0, 0.3333, 0.3473], ["H", 0.3333, 1.0, 0.3265], ["H", 0.1667, 0.1667, 0.3265], ["H", 0.3333, 0.5, 0.3265], ["H", 0.5, 0.8333, 0.3265], ["H", 0.6667, 0.6667, 0.3265], ["H", 0.6667, 0.1667, 0.3265], ["H", 0.8333, 0.5, 0.3265], ["H", 0.0, 0.8333, 0.3265], ["H", 1.0, 0.3333, 0.3265], ["Ga", 0.9973, 0.4979, 0.0028], ["Ga", 0.1732, 0.8331, 0.0], ["Ga", 0.9984, 0.0046, 0.998], ["Ga", 0.1678, 0.3348, 0.0009], ["Ga", 0.3377, 0.665, 0.9973], ["Ga", 0.3355, 0.1673, 0.9994], ["Ga", 0.5077, 0.4996, 0.9981], ["Ga", 0.6636, 0.8275, 0.9971], ["Ga", 0.5019, 0.0005, 0.0024], ["Ga", 0.6693, 0.3325, 0.0035], ["Ga", 0.8347, 0.6662, 0.9996], ["Ga", 0.8371, 0.1658, 0.9997], ["N", 0.1685, 0.6669, 0.0136], ["N", 0.3345, 0.0026, 0.0135], ["N", 0.169, 0.1673, 0.0122], ["N", 0.3404, 0.5002, 0.0117], ["N", 0.5013, 0.8337, 0.0133], ["N", 0.4989, 0.3314, 0.0133], ["N", 0.668, 0.6658, 0.0126], ["N", 0.8311, 0.9967, 0.0127], ["N", 0.671, 0.1657, 0.0132], ["N", 0.8347, 0.502, 0.015], ["N", 0.0038, 0.837, 0.01], ["N", 0.9999, 0.3301, 0.0145], ["Ga", 0.1679, 0.6672, 0.053], ["Ga", 0.3333, 0.0007, 0.0532], ["Ga", 0.1669, 0.1666, 0.0525], ["Ga", 0.3351, 0.501, 0.0521], ["Ga", 0.5005, 0.8324, 0.0527], ["Ga", 0.4989, 0.3335, 0.053], ["Ga", 0.6664, 0.6668, 0.0523], ["Ga", 0.8326, 0.9989, 0.0523], ["Ga", 0.668, 0.1663, 0.0533], ["Ga", 0.8341, 0.501, 0.0539], ["Ga", 0.0004, 0.8341, 0.0519], ["Ga", 0.9997, 0.3322, 0.0535], ["N", 0.0, 0.5, 0.066], ["N", 0.1667, 0.8333, 0.066], ["N", 0.0, 0.0, 0.066], ["N", 0.1667, 0.3333, 0.066], ["N", 0.3333, 0.6667, 0.066], ["N", 0.3333, 0.1667, 0.066], ["N", 0.5, 0.5, 0.066], ["N", 0.6667, 0.8333, 0.066], ["N", 0.5, 0.0, 0.066], ["N", 0.6667, 0.3333, 0.066], ["N", 0.8333, 0.6667, 0.066], ["N", 0.8333, 0.1667, 0.066], ["Ga", 0.0, 0.5, 0.1059], ["Ga", 0.1667, 0.8333, 0.1059], ["Ga", 0.0, 0.0, 0.1059], ["Ga", 0.1667, 0.3333, 0.1059], ["Ga", 0.3333, 0.6667, 0.1059], ["Ga", 0.3333, 0.1667, 0.1059], ["Ga", 0.5, 0.5, 0.1059], ["Ga", 0.6667, 0.8333, 0.1059], ["Ga", 0.5, 0.0, 0.1059], ["Ga", 0.6667, 0.3333, 0.1059], ["Ga", 0.8333, 0.6667, 0.1059], ["Ga", 0.8333, 0.1667, 0.1059], ["N", 0.1667, 0.6667, 0.119], ["N", 0.3333, 1.0, 0.119], ["N", 0.1667, 0.1667, 0.119], ["N", 0.3333, 0.5, 0.119], ["N", 0.5, 0.8333, 0.119], ["N", 0.5, 0.3333, 0.119], ["N", 0.6667, 0.6667, 0.119], ["N", 0.8333, 1.0, 0.119], ["N", 0.6667, 0.1667, 0.119], ["N", 0.8333, 0.5, 0.119], ["N", 0.0, 0.8333, 0.119], ["N", 1.0, 0.3333, 0.119], ["Ga", 0.1667, 0.6667, 0.1589], ["Ga", 0.3333, 1.0, 0.1589], ["Ga", 0.1667, 0.1667, 0.1589], ["Ga", 0.3333, 0.5, 0.1589], ["Ga", 0.5, 0.8333, 0.1589], ["Ga", 0.5, 0.3333, 0.1589], ["Ga", 0.6667, 0.6667, 0.1589], ["Ga", 0.8333, 1.0, 0.1589], ["Ga", 0.6667, 0.1667, 0.1589], ["Ga", 0.8333, 0.5, 0.1589], ["Ga", 0.0, 0.8333, 0.1589], ["Ga", 1.0, 0.3333, 0.1589], ["N", 0.0, 0.5, 0.1719], ["N", 0.1667, 0.8333, 0.1719], ["N", 0.0, 0.0, 0.1719], ["N", 0.1667, 0.3333, 0.1719], ["N", 0.3333, 0.6667, 0.1719], ["N", 0.3333, 0.1667, 0.1719], ["N", 0.5, 0.5, 0.1719], ["N", 0.6667, 0.8333, 0.1719], ["N", 0.5, 0.0, 0.1719], ["N", 0.6667, 0.3333, 0.1719], ["N", 0.8333, 0.6667, 0.1719], ["N", 0.8333, 0.1667, 0.1719], ["Ga", 0.0, 0.5, 0.2119], ["Ga", 0.1667, 0.8333, 0.2119], ["Ga", 0.0, 0.0, 0.2119], ["Ga", 0.1667, 0.3333, 0.2119], ["Ga", 0.3333, 0.6667, 0.2119], ["Ga", 0.3333, 0.1667, 0.2119], ["Ga", 0.5, 0.5, 0.2119], ["Ga", 0.6667, 0.8333, 0.2119], ["Ga", 0.5, 0.0, 0.2119], ["Ga", 0.6667, 0.3333, 0.2119], ["Ga", 0.8333, 0.6667, 0.2119], ["Ga", 0.8333, 0.1667, 0.2119], ["N", 0.1667, 0.6667, 0.2249], ["N", 0.3333, 1.0, 0.2249], ["N", 0.1667, 0.1667, 0.2249], ["N", 0.3333, 0.5, 0.2249], ["N", 0.5, 0.8333, 0.2249], ["N", 0.5, 0.3333, 0.2249], ["N", 0.6667, 0.6667, 0.2249], ["N", 0.8333, 1.0, 0.2249], ["N", 0.6667, 0.1667, 0.2249], ["N", 0.8333, 0.5, 0.2249], ["N", 0.0, 0.8333, 0.2249], ["N", 1.0, 0.3333, 0.2249], ["H", 0.3333, 1.0, 0.2457], ["H", 0.1667, 0.1667, 0.2457], ["H", 0.3333, 0.5, 0.2457], ["H", 0.5, 0.8333, 0.2457], ["H", 0.6667, 0.6667, 0.2457], ["H", 0.6667, 0.1667, 0.2457], ["H", 0.8333, 0.5, 0.2457], ["H", 0.0, 0.8333, 0.2457], ["H", 1.0, 0.3333, 0.2457], ["O", 0.5434, 0.0003, 0.6106], ["O", 0.4172, 0.9517, 0.7179], ["O", 0.705, 0.4548, 0.9225], ["O", 0.6184, 0.3105, 0.7802], ["O", 0.1128, 0.4797, 0.9229], ["O", 0.1254, 0.0201, 0.8069], ["P", 0.8633, 0.145, 0.6656], ["O", 0.5579, 0.074, 0.7664], ["O", 0.8259, 0.6122, 0.963], ["O", 0.0296, 0.0773, 0.9619], ["P", 0.2723, 0.0698, 0.8241], ["O", 0.3486, 0.012, 0.9244], ["P", 0.0305, 0.3485, 0.9016], ["O", 0.3463, 0.9282, 0.6667], ["O", 0.7403, 0.2849, 0.7382], ["P", 0.5705, 0.393, 0.678], ["P", 0.6072, 0.6513, 0.6991], ["O", 0.8015, 0.174, 0.6064], ["P", 0.4597, 0.7202, 0.9362], ["P", 0.524, 0.3181, 0.8045], ["P", 0.5949, 0.954, 0.7627], ["O", 0.3787, 0.1696, 0.6086], ["O", 0.6502, 0.9369, 0.7369], ["O", 0.9889, 0.9392, 0.7135], ["O", 0.5922, 0.3101, 0.8312], ["O", 0.9571, 0.9028, 0.662], ["O", 0.9937, 0.5335, 0.6084], ["O", 0.4783, 0.1991, 0.7373], ["O", 0.3592, 0.3413, 0.7451], ["P", 0.6145, 0.2249, 0.7543], ["O", 0.4675, 0.2673, 0.9141], ["O", 0.2214, 0.8539, 0.9624], ["O", 0.4722, 0.4281, 0.6082], ["O", 0.6454, 0.1873, 0.9204], ["O", 0.1548, 0.3662, 0.964], ["O", 0.7198, 0.7739, 0.7799], ["P", 0.7492, 0.8306, 0.9333], ["P", 0.1194, 0.4777, 0.9543], ["P", 0.0269, 0.0813, 0.8041], ["O", 0.8835, 0.274, 0.6767], ["O", 0.3485, 0.1745, 0.9607], ["O", 0.04, 0.0348, 0.6085], ["P", 0.9377, 0.1129, 0.9441], ["O", 0.766, 0.7281, 0.9179], ["O", 0.8654, 0.0397, 0.688], ["O", 0.2572, 0.4766, 0.7008], ["O", 0.6034, 0.5912, 0.7259], ["O", 0.7633, 0.8355, 0.9648], ["P", 0.6479, 0.4347, 0.8563], ["P", 0.3803, 0.251, 0.7264], ["O", 0.785, 0.5478, 0.8487], ["P", 0.7998, 0.9201, 0.7887], ["O", 0.1957, 0.1645, 0.6476], ["P", 0.6916, 0.0338, 0.6187], ["O", 0.1365, 0.3616, 0.8815], ["O", 0.2776, 0.7148, 0.6941], ["P", 0.3595, 0.9167, 0.947], ["P", 0.6923, 0.4817, 0.9539], ["O", 0.7082, 0.9939, 0.7869], ["O", 0.2742, 0.1572, 0.8474], ["P", 0.3382, 0.6247, 0.7065], ["O", 0.2169, 0.1418, 0.915], ["O", 0.4935, 0.3172, 0.6504], ["P", 0.6284, 0.2995, 0.9096], ["P", 0.1377, 0.9574, 0.7241], ["O", 0.3857, 0.6711, 0.7363], ["O", 0.8548, 0.9873, 0.9241], ["P", 0.0975, 0.1658, 0.6273], ["O", 0.5244, 0.4488, 0.8633], ["O", 0.6754, 0.3471, 0.9664], ["O", 0.3809, 0.1829, 0.8004], ["O", 0.8658, 0.6678, 0.6086], ["O", 0.3799, 0.81, 0.9298], ["O", 0.5902, 0.5476, 0.6748], ["O", 0.1656, 0.8711, 0.7018], ["O", 0.2448, 0.1173, 0.7151], ["O", 0.1297, 0.8012, 0.6071], ["O", 0.5224, 0.4492, 0.8008], ["Ca", 0.1694, 0.9382, 0.6471], ["O", 0.3972, 0.5918, 0.9203], ["O", 0.2327, 0.619, 0.9639], ["O", 0.8419, 0.1436, 0.9616], ["O", 0.1494, 0.2981, 0.6096], ["O", 0.4626, 0.8281, 0.7751], ["O", 0.7129, 0.0477, 0.6507], ["O", 0.1354, 0.9325, 0.7529], ["O", 0.4398, 0.3194, 0.6975], ["O", 0.9469, 0.022, 0.7744], ["O", 0.7508, 0.7856, 0.693], ["O", 0.6387, 0.3334, 0.6088], ["O", 0.9636, 0.1511, 0.6426], ["O", 0.6957, 0.3888, 0.684], ["P", 0.8977, 0.9163, 0.6876], ["P", 0.9968, 0.6651, 0.6202], ["O", 0.4881, 0.9981, 0.9646], ["O", 0.2052, 0.7234, 0.7575], ["O", 0.5629, 0.4944, 0.961], ["O", 0.2843, 0.6439, 0.6071], ["O", 0.9796, 0.4536, 0.9657], ["P", 0.3131, 0.6921, 0.7652], ["Ca", 0.499, 0.5691, 0.7685], ["Ca", 0.3084, 0.3164, 0.8794], ["O", 0.8746, 0.964, 0.8177], ["O", 0.3073, 0.5788, 0.7822], ["O", 0.0793, 0.2274, 0.8099], ["O", 0.8964, 0.3336, 0.8943], ["O", 0.2974, 0.9531, 0.8254], ["O", 0.61, 0.8351, 0.9261], ["P", 0.3217, 0.8787, 0.6956], ["O", 0.6533, 0.3279, 0.8788], ["O", 0.4851, 0.7175, 0.9673], ["O", 0.364, 0.561, 0.6491], ["O", 0.0182, 0.2252, 0.9225], ["P", 0.3921, 0.6244, 0.6225], ["P", 0.3351, 0.1486, 0.9301], ["P", 0.498, 0.3128, 0.6185], ["O", 0.4987, 0.6983, 0.693], ["O", 0.0167, 0.6891, 0.6498], ["O", 0.7178, 0.9171, 0.6094], ["O", 0.5189, 0.6711, 0.6051]]}, "structure_after_r2scan": {"lattice_angstrom": [[9.567, 5.524, 0.0], [-9.567, 5.524, 0.0], [0.0, 0.0, 49.037]], "sites_fractional": [["Ga", 1.0, 0.5023, 0.5718], ["Ga", 0.1637, 0.831, 0.5709], ["Ga", 0.002, 0.0024, 0.5718], ["Ga", 0.1657, 0.3286, 0.5729], ["Ga", 0.3298, 0.6666, 0.5696], ["Ga", 0.3384, 0.1677, 0.5714], ["Ga", 0.5006, 0.5013, 0.5729], ["Ga", 0.6657, 0.8331, 0.5747], ["Ga", 0.5041, 0.0013, 0.5729], ["Ga", 0.6671, 0.3353, 0.5712], ["Ga", 0.8368, 0.667, 0.572], ["Ga", 0.8342, 0.1697, 0.57], ["N", 0.165, 0.6667, 0.5576], ["N", 0.3353, 0.9979, 0.5603], ["N", 0.1716, 0.1673, 0.5589], ["N", 0.3313, 0.4971, 0.5599], ["N", 0.5011, 0.8341, 0.5595], ["N", 0.5011, 0.3351, 0.5579], ["N", 0.6697, 0.6686, 0.5605], ["N", 0.8351, 0.0014, 0.5589], ["N", 0.665, 0.1681, 0.5584], ["N", 0.8326, 0.4989, 0.5584], ["N", 0.9999, 0.8364, 0.5585], ["N", 0.0032, 0.3364, 0.5597], ["Ga", 0.166, 0.6665, 0.5184], ["Ga", 0.334, 0.9997, 0.5195], ["Ga", 0.1674, 0.1668, 0.5192], ["Ga", 0.3331, 0.4987, 0.5195], ["Ga", 0.5012, 0.8342, 0.5194], ["Ga", 0.5004, 0.3338, 0.5188], ["Ga", 0.6673, 0.6673, 0.52], ["Ga", 0.8335, 0.9995, 0.5193], ["Ga", 0.6658, 0.167, 0.5189], ["Ga", 0.833, 0.4998, 0.519], ["Ga", 0.9996, 0.8339, 0.519], ["Ga", 0.001, 0.3343, 0.5194], ["N", 0.0, 0.5, 0.5062], ["N", 0.1667, 0.8333, 0.5062], ["N", 0.0, 0.0, 0.5062], ["N", 0.1667, 0.3333, 0.5062], ["N", 0.3333, 0.6667, 0.5062], ["N", 0.3333, 0.1667, 0.5062], ["N", 0.5, 0.5, 0.5062], ["N", 0.6667, 0.8333, 0.5062], ["N", 0.5, 0.0, 0.5062], ["N", 0.6667, 0.3333, 0.5062], ["N", 0.8333, 0.6667, 0.5062], ["N", 0.8333, 0.1667, 0.5062], ["Ga", 0.0, 0.5, 0.4662], ["Ga", 0.1667, 0.8333, 0.4662], ["Ga", 0.0, 0.0, 0.4662], ["Ga", 0.1667, 0.3333, 0.4662], ["Ga", 0.3333, 0.6667, 0.4662], ["Ga", 0.3333, 0.1667, 0.4662], ["Ga", 0.5, 0.5, 0.4662], ["Ga", 0.6667, 0.8333, 0.4662], ["Ga", 0.5, 0.0, 0.4662], ["Ga", 0.6667, 0.3333, 0.4662], ["Ga", 0.8333, 0.6667, 0.4662], ["Ga", 0.8333, 0.1667, 0.4662], ["N", 0.1667, 0.6667, 0.4532], ["N", 0.3333, 1.0, 0.4532], ["N", 0.1667, 0.1667, 0.4532], ["N", 0.3333, 0.5, 0.4532], ["N", 0.5, 0.8333, 0.4532], ["N", 0.5, 0.3333, 0.4532], ["N", 0.6667, 0.6667, 0.4532], ["N", 0.8333, 1.0, 0.4532], ["N", 0.6667, 0.1667, 0.4532], ["N", 0.8333, 0.5, 0.4532], ["N", 0.0, 0.8333, 0.4532], ["N", 1.0, 0.3333, 0.4532], ["Ga", 0.1667, 0.6667, 0.4133], ["Ga", 0.3333, 1.0, 0.4133], ["Ga", 0.1667, 0.1667, 0.4133], ["Ga", 0.3333, 0.5, 0.4133], ["Ga", 0.5, 0.8333, 0.4133], ["Ga", 0.5, 0.3333, 0.4133], ["Ga", 0.6667, 0.6667, 0.4133], ["Ga", 0.8333, 1.0, 0.4133], ["Ga", 0.6667, 0.1667, 0.4133], ["Ga", 0.8333, 0.5, 0.4133], ["Ga", 0.0, 0.8333, 0.4133], ["Ga", 1.0, 0.3333, 0.4133], ["N", 0.0, 0.5, 0.4002], ["N", 0.1667, 0.8333, 0.4002], ["N", 0.0, 0.0, 0.4002], ["N", 0.1667, 0.3333, 0.4002], ["N", 0.3333, 0.6667, 0.4002], ["N", 0.3333, 0.1667, 0.4002], ["N", 0.5, 0.5, 0.4002], ["N", 0.6667, 0.8333, 0.4002], ["N", 0.5, 0.0, 0.4002], ["N", 0.6667, 0.3333, 0.4002], ["N", 0.8333, 0.6667, 0.4002], ["N", 0.8333, 0.1667, 0.4002], ["Ga", 0.0, 0.5, 0.3603], ["Ga", 0.1667, 0.8333, 0.3603], ["Ga", 0.0, 0.0, 0.3603], ["Ga", 0.1667, 0.3333, 0.3603], ["Ga", 0.3333, 0.6667, 0.3603], ["Ga", 0.3333, 0.1667, 0.3603], ["Ga", 0.5, 0.5, 0.3603], ["Ga", 0.6667, 0.8333, 0.3603], ["Ga", 0.5, 0.0, 0.3603], ["Ga", 0.6667, 0.3333, 0.3603], ["Ga", 0.8333, 0.6667, 0.3603], ["Ga", 0.8333, 0.1667, 0.3603], ["N", 0.1667, 0.6667, 0.3473], ["N", 0.3333, 1.0, 0.3473], ["N", 0.1667, 0.1667, 0.3473], ["N", 0.3333, 0.5, 0.3473], ["N", 0.5, 0.8333, 0.3473], ["N", 0.5, 0.3333, 0.3473], ["N", 0.6667, 0.6667, 0.3473], ["N", 0.8333, 1.0, 0.3473], ["N", 0.6667, 0.1667, 0.3473], ["N", 0.8333, 0.5, 0.3473], ["N", 0.0, 0.8333, 0.3473], ["N", 1.0, 0.3333, 0.3473], ["H", 0.3333, 1.0, 0.3265], ["H", 0.1667, 0.1667, 0.3265], ["H", 0.3333, 0.5, 0.3265], ["H", 0.5, 0.8333, 0.3265], ["H", 0.6667, 0.6667, 0.3265], ["H", 0.6667, 0.1667, 0.3265], ["H", 0.8333, 0.5, 0.3265], ["H", 0.0, 0.8333, 0.3265], ["H", 1.0, 0.3333, 0.3265], ["Ga", 0.9955, 0.4977, 0.0026], ["Ga", 0.1706, 0.8332, 0.0001], ["Ga", 0.9955, 0.0058, 0.9981], ["Ga", 0.1656, 0.335, 0.0006], ["Ga", 0.3359, 0.6659, 0.9974], ["Ga", 0.3315, 0.1664, 0.9993], ["Ga", 0.5045, 0.4989, 0.9988], ["Ga", 0.6597, 0.8269, 0.9972], ["Ga", 0.4989, 0.0008, 0.0021], ["Ga", 0.6668, 0.3324, 0.0032], ["Ga", 0.8316, 0.6658, 0.9995], ["Ga", 0.8331, 0.1649, 1.0], ["N", 0.1661, 0.6669, 0.0137], ["N", 0.3319, 0.0028, 0.0136], ["N", 0.1663, 0.1677, 0.0123], ["N", 0.3379, 0.5007, 0.0118], ["N", 0.4993, 0.8352, 0.0136], ["N", 0.4961, 0.3302, 0.0134], ["N", 0.6659, 0.6661, 0.0128], ["N", 0.8283, 0.9963, 0.0128], ["N", 0.6681, 0.1659, 0.0132], ["N", 0.8328, 0.5018, 0.0149], ["N", 0.001, 0.8371, 0.0099], ["N", 0.9976, 0.3295, 0.0144], ["Ga", 0.1675, 0.6672, 0.0529], ["Ga", 0.3331, 0.0008, 0.0531], ["Ga", 0.1667, 0.1668, 0.0524], ["Ga", 0.3346, 0.501, 0.0521], ["Ga", 0.5003, 0.8329, 0.0527], ["Ga", 0.4984, 0.3332, 0.0529], ["Ga", 0.6662, 0.667, 0.0524], ["Ga", 0.8322, 0.9989, 0.0522], ["Ga", 0.6675, 0.1662, 0.0532], ["Ga", 0.8338, 0.501, 0.0538], ["Ga", 0.0, 0.8341, 0.0517], ["Ga", 0.9995, 0.3322, 0.0534], ["N", 0.0, 0.5, 0.066], ["N", 0.1667, 0.8333, 0.066], ["N", 0.0, 0.0, 0.066], ["N", 0.1667, 0.3333, 0.066], ["N", 0.3333, 0.6667, 0.066], ["N", 0.3333, 0.1667, 0.066], ["N", 0.5, 0.5, 0.066], ["N", 0.6667, 0.8333, 0.066], ["N", 0.5, 0.0, 0.066], ["N", 0.6667, 0.3333, 0.066], ["N", 0.8333, 0.6667, 0.066], ["N", 0.8333, 0.1667, 0.066], ["Ga", 0.0, 0.5, 0.1059], ["Ga", 0.1667, 0.8333, 0.1059], ["Ga", 0.0, 0.0, 0.1059], ["Ga", 0.1667, 0.3333, 0.1059], ["Ga", 0.3333, 0.6667, 0.1059], ["Ga", 0.3333, 0.1667, 0.1059], ["Ga", 0.5, 0.5, 0.1059], ["Ga", 0.6667, 0.8333, 0.1059], ["Ga", 0.5, 0.0, 0.1059], ["Ga", 0.6667, 0.3333, 0.1059], ["Ga", 0.8333, 0.6667, 0.1059], ["Ga", 0.8333, 0.1667, 0.1059], ["N", 0.1667, 0.6667, 0.119], ["N", 0.3333, 1.0, 0.119], ["N", 0.1667, 0.1667, 0.119], ["N", 0.3333, 0.5, 0.119], ["N", 0.5, 0.8333, 0.119], ["N", 0.5, 0.3333, 0.119], ["N", 0.6667, 0.6667, 0.119], ["N", 0.8333, 1.0, 0.119], ["N", 0.6667, 0.1667, 0.119], ["N", 0.8333, 0.5, 0.119], ["N", 0.0, 0.8333, 0.119], ["N", 1.0, 0.3333, 0.119], ["Ga", 0.1667, 0.6667, 0.1589], ["Ga", 0.3333, 1.0, 0.1589], ["Ga", 0.1667, 0.1667, 0.1589], ["Ga", 0.3333, 0.5, 0.1589], ["Ga", 0.5, 0.8333, 0.1589], ["Ga", 0.5, 0.3333, 0.1589], ["Ga", 0.6667, 0.6667, 0.1589], ["Ga", 0.8333, 1.0, 0.1589], ["Ga", 0.6667, 0.1667, 0.1589], ["Ga", 0.8333, 0.5, 0.1589], ["Ga", 0.0, 0.8333, 0.1589], ["Ga", 1.0, 0.3333, 0.1589], ["N", 0.0, 0.5, 0.1719], ["N", 0.1667, 0.8333, 0.1719], ["N", 0.0, 0.0, 0.1719], ["N", 0.1667, 0.3333, 0.1719], ["N", 0.3333, 0.6667, 0.1719], ["N", 0.3333, 0.1667, 0.1719], ["N", 0.5, 0.5, 0.1719], ["N", 0.6667, 0.8333, 0.1719], ["N", 0.5, 0.0, 0.1719], ["N", 0.6667, 0.3333, 0.1719], ["N", 0.8333, 0.6667, 0.1719], ["N", 0.8333, 0.1667, 0.1719], ["Ga", 0.0, 0.5, 0.2119], ["Ga", 0.1667, 0.8333, 0.2119], ["Ga", 0.0, 0.0, 0.2119], ["Ga", 0.1667, 0.3333, 0.2119], ["Ga", 0.3333, 0.6667, 0.2119], ["Ga", 0.3333, 0.1667, 0.2119], ["Ga", 0.5, 0.5, 0.2119], ["Ga", 0.6667, 0.8333, 0.2119], ["Ga", 0.5, 0.0, 0.2119], ["Ga", 0.6667, 0.3333, 0.2119], ["Ga", 0.8333, 0.6667, 0.2119], ["Ga", 0.8333, 0.1667, 0.2119], ["N", 0.1667, 0.6667, 0.2249], ["N", 0.3333, 1.0, 0.2249], ["N", 0.1667, 0.1667, 0.2249], ["N", 0.3333, 0.5, 0.2249], ["N", 0.5, 0.8333, 0.2249], ["N", 0.5, 0.3333, 0.2249], ["N", 0.6667, 0.6667, 0.2249], ["N", 0.8333, 1.0, 0.2249], ["N", 0.6667, 0.1667, 0.2249], ["N", 0.8333, 0.5, 0.2249], ["N", 0.0, 0.8333, 0.2249], ["N", 1.0, 0.3333, 0.2249], ["H", 0.3333, 1.0, 0.2457], ["H", 0.1667, 0.1667, 0.2457], ["H", 0.3333, 0.5, 0.2457], ["H", 0.5, 0.8333, 0.2457], ["H", 0.6667, 0.6667, 0.2457], ["H", 0.6667, 0.1667, 0.2457], ["H", 0.8333, 0.5, 0.2457], ["H", 0.0, 0.8333, 0.2457], ["H", 1.0, 0.3333, 0.2457], ["O", 0.5456, 0.002, 0.6111], ["O", 0.4103, 0.9422, 0.7222], ["O", 0.6902, 0.4556, 0.9226], ["O", 0.5491, 0.2901, 0.7843], ["O", 0.1095, 0.4814, 0.9228], ["O", 0.0663, 0.9261, 0.8139], ["P", 0.8599, 0.1353, 0.6673], ["O", 0.5842, 0.0973, 0.7714], ["O", 0.8176, 0.6092, 0.9631], ["O", 0.0201, 0.0821, 0.9623], ["P", 0.2233, 0.9696, 0.8272], ["O", 0.337, 0.0137, 0.9246], ["P", 0.0112, 0.3527, 0.9022], ["O", 0.3353, 0.9222, 0.6715], ["O", 0.7398, 0.3395, 0.7495], ["P", 0.5702, 0.3924, 0.6798], ["P", 0.6056, 0.6439, 0.7046], ["O", 0.8048, 0.1752, 0.6072], ["P", 0.4537, 0.7242, 0.9364], ["P", 0.4324, 0.245, 0.808], ["P", 0.5867, 0.9559, 0.7679], ["O", 0.382, 0.1734, 0.6095], ["O", 0.6529, 0.9391, 0.7437], ["O", 0.9901, 0.9406, 0.7161], ["O", 0.5125, 0.2614, 0.8346], ["O", 0.9514, 0.8886, 0.6651], ["O", 0.9971, 0.5336, 0.6085], ["O", 0.4803, 0.1906, 0.7378], ["O", 0.3469, 0.319, 0.7461], ["P", 0.6048, 0.2389, 0.76], ["O", 0.4505, 0.2719, 0.9164], ["O", 0.216, 0.8537, 0.9627], ["O", 0.4714, 0.4308, 0.6089], ["O", 0.624, 0.188, 0.9175], ["O", 0.153, 0.3675, 0.9638], ["O", 0.6679, 0.7343, 0.7871], ["P", 0.7425, 0.8298, 0.9332], ["P", 0.1169, 0.4786, 0.9541], ["P", 0.9835, 0.0048, 0.8146], ["O", 0.8827, 0.2628, 0.6795], ["O", 0.3218, 0.1674, 0.9607], ["O", 0.0349, 0.0287, 0.6092], ["P", 0.926, 0.1131, 0.9442], ["O", 0.7602, 0.7276, 0.918], ["O", 0.8527, 0.0231, 0.6892], ["O", 0.2725, 0.4767, 0.7038], ["O", 0.5919, 0.5757, 0.7308], ["O", 0.7571, 0.8346, 0.9646], ["P", 0.5603, 0.4018, 0.8553], ["P", 0.3778, 0.2375, 0.727], ["O", 0.6667, 0.5251, 0.8411], ["P", 0.7539, 0.8773, 0.7972], ["O", 0.193, 0.1572, 0.6482], ["P", 0.6938, 0.035, 0.6192], ["O", 0.1013, 0.3539, 0.8798], ["O", 0.2783, 0.7081, 0.6982], ["P", 0.3526, 0.9204, 0.9468], ["P", 0.6827, 0.4801, 0.9539], ["O", 0.6746, 0.9635, 0.7953], ["O", 0.2379, 0.0543, 0.8518], ["P", 0.3442, 0.6235, 0.7109], ["O", 0.1957, 0.1309, 0.9141], ["O", 0.4985, 0.3249, 0.6511], ["P", 0.6058, 0.3027, 0.9088], ["P", 0.134, 0.9509, 0.7272], ["O", 0.3806, 0.6609, 0.7414], ["O", 0.8485, 0.9869, 0.9241], ["P", 0.0941, 0.1592, 0.6281], ["O", 0.4272, 0.3856, 0.8661], ["O", 0.6664, 0.3448, 0.9662], ["O", 0.3288, 0.0875, 0.8034], ["O", 0.8673, 0.6668, 0.6089], ["O", 0.3755, 0.8148, 0.9298], ["O", 0.5853, 0.545, 0.679], ["O", 0.1542, 0.8507, 0.7073], ["O", 0.2471, 0.1022, 0.7151], ["O", 0.1316, 0.8021, 0.6078], ["O", 0.3755, 0.34, 0.8051], ["Ca", 0.1644, 0.9296, 0.6494], ["O", 0.3895, 0.5923, 0.922], ["O", 0.2279, 0.6196, 0.9643], ["O", 0.827, 0.1387, 0.9619], ["O", 0.1444, 0.292, 0.6106], ["O", 0.4338, 0.8509, 0.7753], ["O", 0.7109, 0.0465, 0.6513], ["O", 0.1352, 0.9398, 0.7564], ["O", 0.4376, 0.3093, 0.6985], ["O", 0.9082, 0.9755, 0.7846], ["O", 0.755, 0.7734, 0.6995], ["O", 0.6412, 0.3394, 0.6093], ["O", 0.9613, 0.1415, 0.6445], ["O", 0.6949, 0.3877, 0.6861], ["P", 0.8933, 0.9056, 0.6906], ["P", 0.9983, 0.664, 0.6204], ["O", 0.4808, 0.0042, 0.9644], ["O", 0.1818, 0.6927, 0.7601], ["O", 0.5549, 0.4939, 0.9617], ["O", 0.2911, 0.651, 0.6079], ["O", 0.9761, 0.4516, 0.9657], ["P", 0.3064, 0.6916, 0.7689], ["Ca", 0.4647, 0.5231, 0.7754], ["Ca", 0.1987, 0.2306, 0.8689], ["O", 0.8236, 0.9005, 0.8267], ["O", 0.3222, 0.6002, 0.7891], ["O", 0.0527, 0.1457, 0.8263], ["O", 0.8788, 0.3474, 0.898], ["O", 0.2422, 0.8494, 0.8254], ["O", 0.6044, 0.8357, 0.9259], ["P", 0.3134, 0.869, 0.7001], ["O", 0.627, 0.3444, 0.8781], ["O", 0.4813, 0.7281, 0.9676], ["O", 0.3965, 0.613, 0.652], ["O", 0.0009, 0.2273, 0.9228], ["P", 0.4063, 0.6451, 0.6234], ["P", 0.3161, 0.147, 0.9298], ["P", 0.5002, 0.3174, 0.6193], ["O", 0.5076, 0.7051, 0.6992], ["O", 0.0162, 0.6841, 0.6501], ["O", 0.7193, 0.9182, 0.6099], ["O", 0.5238, 0.6742, 0.6046]]}, "definitions": "The barrier for holes is the channel's valence edge less the insulator's, and that for electrons is the insulator's conduction edge less the channel's. By our own rule, the glass's valence edge passes over one filled level for every 20 anions, which in oxides usually puts it 0.2 to 0.7 eV under the highest, and with nitrogen can put it further. Its conduction edge passes over up to as many empty levels that are spread over fewer than ten atoms.", "run_times": ["r²SCAN and HSE06 on the channel's crystal (4 atoms): 11 s on 16 vCPUs (Intel Xeon).", "melt, quench and vibrations of the glass with PET-MAD, 6 runs (111 atoms): 1,485 to 1,646 s each on 4 vCPUs (Intel Xeon).", "r²SCAN relaxation of the glass in the DFT code, 6 runs (111 atoms): 611 to 1,165 s each on 16 vCPUs (Intel Xeon).", "levels of the glass in the DFT code, once with HSE06 and twice with dielectric-dependent PBE0, 6 runs (111 atoms): 354 to 525 s each on 16 vCPUs (Intel Xeon).", "melt and quench of the insulator on the channel with PET-MAD, 10 runs (288 atoms): 672 to 2,153 s each on 16 vCPUs (AMD EPYC, Intel Xeon).", "r²SCAN relaxation of the stack in the DFT code, 10 runs (378 atoms): 727 to 1,660 s each on 16 vCPUs (Intel Xeon)."]}